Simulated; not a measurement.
{"material": "amorphous Hf₃₃Al₂₅La₂₃Ti₁₉ oxide", "nominal_atomic_percent": {"Al": 9.06, "Hf": 11.96, "La": 8.33, "O": 63.77, "Ti": 6.88}, "how_its_cells_were_made": "The learned potential PET-MAD-S 1.6 cooled 6 melts of about 101 atoms (starting temperature 4100 to 4500 K) at 91 to 98 K/ps, with its pressure corrected to DFT's, to 45% of their starting temperature, and then to 300 K in a few ps. VASP, in r²SCAN+rVV10 without spin, then relaxed each glass's atoms and volume at 0 K. Springs kept the hot anions from pairing. So fast a quench leaves more disorder than a real glass has, and the composition may really crystallise or unmix.", "cell": "Number 4 of 6. One cell's values scatter about the glass's.", "atoms_in_the_cell": {"Al": 9, "Hf": 12, "La": 9, "O": 65, "Ti": 7}, "structure": {"method": "A learned potential's quench, last relaxed in r²SCAN+rVV10 by our DFT code.", "cubic_cell_side_angstrom": 11.079, "positions_angstrom": {"Al": [[6.01, 9.07, 5.86], [4.21, 5.38, 3.18], [8.33, 8.6, 1.68], [6.85, 6.43, 4.05], [8.63, 8.61, 4.66], [1.28, 4.75, 2.31], [9.68, 10.68, 9.8], [4.83, 1.86, 9.5], [3.63, 3.69, 0.7]], "Hf": [[6.73, 10.66, 0.04], [3.4, 10.19, 4.84], [4.44, 9.85, 7.98], [9.66, 4.51, 0.34], [0.17, 3.08, 5.74], [9.2, 5.49, 6.13], [1.94, 5.47, 5.2], [6.96, 4.37, 8.44], [8.11, 2.84, 4.73], [6.52, 3.22, 1.27], [8.85, 1.04, 2.06], [4.69, 6.59, 6.72]], "La": [[1.91, 4.21, 8.56], [1.04, 0.1, 7.53], [7.75, 0.44, 7.04], [7.85, 7.74, 9.23], [2.82, 10.13, 0.1], [0.88, 8.37, 2.71], [1.87, 1.62, 3.05], [4.36, 2.24, 6.36], [5.2, 8.64, 2.26]], "O": [[1.65, 0.98, 0.81], [2.91, 9.67, 2.79], [10.05, 2.61, 1.3], [7.09, 8.5, 0.38], [4.2, 7.67, 0.32], [1.15, 3.94, 3.92], [3.64, 1.05, 4.37], [7.29, 1.47, 0.54], [6.28, 5.75, 9.88], [5.23, 9.56, 4.32], [7.43, 2.57, 2.85], [0.4, 0.27, 9.74], [11.03, 3.26, 10.12], [10.07, 9.34, 4.02], [2.56, 6.26, 7.01], [0.82, 1.23, 5.18], [5.6, 6.34, 2.86], [4.69, 4.01, 2.13], [6.63, 2.28, 5.83], [7.58, 5.04, 4.79], [9.77, 0.27, 0.35], [9.94, 8.16, 1.28], [2.27, 3.62, 6.22], [10.11, 8.92, 9.66], [0.86, 7.11, 4.75], [3.48, 4.91, 10.53], [6.18, 2.46, 8.57], [6.15, 7.27, 5.43], [8.54, 0.75, 4.06], [9.46, 7.43, 5.68], [4.81, 2.55, 0.05], [5.98, 8.46, 7.72], [7.84, 4.62, 1.13], [5.01, 10.48, 0.94], [7.98, 6.02, 7.67], [7.89, 10.26, 9.45], [3.18, 0.02, 6.82], [10.24, 10.29, 6.36], [5.61, 10.8, 6.63], [7.68, 9.56, 5.68], [4.01, 5.49, 4.96], [0.31, 2.59, 7.72], [8.68, 3.64, 7.25], [9.77, 4.02, 4.72], [3.89, 8.61, 6.3], [0.74, 8.46, 7.39], [9.33, 1.12, 8.76], [8.51, 3.75, 9.79], [3.36, 2.33, 8.66], [11.06, 5.48, 1.47], [10.78, 0.55, 2.9], [9.58, 1.75, 5.86], [5.04, 0.05, 9.53], [4.02, 7.14, 8.71], [2.53, 5.9, 2.89], [0.11, 5.09, 6.54], [9.63, 6.29, 10.34], [2.08, 3.47, 1.41], [7.81, 7.8, 3.27], [1.18, 6.69, 9.47], [5.28, 4.83, 7.4], [2.65, 9.4, 8.92], [1.4, 9.68, 5.0], [7.86, 10.31, 1.85], [1.3, 8.44, 0.44]], "Ti": [[0.12, 1.54, 0.06], [2.09, 7.64, 8.32], [9.72, 2.84, 8.64], [10.85, 7.66, 10.74], [4.56, 6.38, 10.26], [10.26, 0.24, 4.69], [0.09, 8.59, 5.73]]}}, "density": {"method": "The volume that VASP's r²SCAN+rVV10 gave after the learned potential's quench.", "known_error": "It was 4% from the measured density (root mean square) in 45 oxide glasses and dense films.", "g_per_cm3": 6.12}, "thermal_conductivity": {"method": "Calculated by the harmonic theory of Allen and Feldman, in r²SCAN+rVV10 without spin, by our plane-wave PAW DFT code. That relaxed the cell's atoms again at its volume, to 0.003 eV/Å, and found its force constants by perturbation theory, at 500 eV and Γ. They were interpolated to 4×4×4 wavevectors, with the long-ranged forces of the Born charges. A mode's diffusivity sums its couplings to the others by the heat flux, and we gave that sum's delta function a Gaussian's standard deviation of 1.1 meV, which is four spacings of the lower half of the modes. The modes have Bose–Einstein statistics, and the structure is frozen at every temperature. Anharmonicity, the long free paths of sound waves, any electrons' heat and a film's interfaces are left out.", "known_error": "It usually reads low, and it failed its check on films. For about 55 bulk oxide glasses at room temperature, it gave a median 0.8 of the measured value, and 0.65 to 1.1 for eight in ten. About a quarter of those were measured as diffusivities, which we multiplied by our own heat capacities. For 19 oxide and nitride films the median was 0.8 too, but that range was 0.5 to 1.6, and it predicted the changes between one laboratory's films no better than assuming none. In–Zn and In–Ga–Zn oxides read 0.45 to 0.75, and no oxide of Hf or Zr could be checked. Other temperatures are nearly unchecked, and the cold values can be much lower still, as Si₃N₄'s was at 100 K.", "at_300_k_w_per_m_k": 0.766, "along_x_y_and_z_at_300_k_w_per_m_k": [0.744, 0.752, 0.801], "by_temperature_w_per_m_k": {"100 K": 0.353, "150 K": 0.503, "200 K": 0.618, "250 K": 0.704, "300 K": 0.766, "400 K": 0.844, "500 K": 0.889, "600 K": 0.916}}, "dielectric_response": {"method": "Perturbation theory in r²SCAN+rVV10 by our DFT code, on a shifted 2×2×2 mesh, with the ions' part from the harmonic modes at Γ. One soft mode can dominate that part in a cell.", "known_error": "These weren't themselves checked against measurements. In 356 oxide cells both constants were a median 2% above those of a method in VASP, whose static constant erred by about 25% against measured oxides. That one was 1.6 to 1.8 times too high for five of nine films with much La or Zr, and only 0.4 to 0.6 of the four highest measured constants, those of Nb₂O₅, SrTa₂O₆, LaLuO₃ and a bismuth borate.", "electronic_dielectric_constant": 3.98, "static_dielectric_constant": 17.3, "mean_born_charges_e": {"Al": 2.87, "Hf": 4.75, "La": 4.21, "O": -2.33, "Ti": 4.41}}, "run_times": ["r²SCAN+rVV10 relaxation, perturbation theory with a field and Allen–Feldman sums in our DFT code (102 atoms): 753 s on 16 vCPUs (AMD EPYC)."]}